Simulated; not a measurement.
{"formula": "Cu2CdSiTe2S2", "space_group": "Fmm2", "property": "point defect", "of": {"defect": "Te vacancy"}, "method": {"name": "r²SCAN supercell at one k-point, searched from several starting structures in PBEsol, corrected for its size, and set against HSE06's band edges", "program": "VASP 6.6.1, with our DFT code for the band edges and the permittivity, and pydefect 0.10.1 for the correction", "known_error": "Seven anion vacancies' levels were 0.6 eV from measured ones on average; formation energies were 0.5 eV off for Schottky and Frenkel pairs, nearly all in halides, and a like calculation of neutral oxygen vacancies was 0.8 eV off."}, "notes": ["Charges from +2 to 0 were calculated, in a supercell of 48 atoms whose images lie 10.7 Å apart. There, at one mean-value k-point, away from Γ, VASP relaxed six defect structures with PBEsol, and then, with r²SCAN, the best at each charge that the defect held. A relaxation stops, often at its first step in the second functional, once it is predicted to gain under 4 meV more in the first or 8 meV in the second, and that gain is counted. One that runs out of steps may have up to 50 meV left. The size correction (after Kumagai and Oba) uses a static permittivity of 10.9 to 12.3 by axis.", "Only the nearest neighbours are listed, so longer bonds may be left out.", "The remaining notes are on the crystal's structure and ground state.", "r²SCAN puts Cu's and Ag's filled d levels too high, so such a compound's gap is typically 0.6 to 1.1 eV too narrow, and can close."], "caution": "Some of these results are doubtful; see the notes after them.", "values": {"host_band_gap_eV": 1.17, "stable_charges": [0], "further_charges_may_be_stable": true, "transition_levels": [], "formation_energy_with_fermi_level_at_valence_band_top_eV": {"0": 1.35}, "formation_energy_with_fermi_level_in_mid_gap_eV": 1.35, "growth_for_these_energies": {"favours_the_defect": "most", "chemical_potentials_from_elements_at_0_K_eV": {"Te": -0.18}, "in_equilibrium_with": ["the phases into which the crystal would decompose, in its place", "solid Cu₄Si from our own calculations", "solid SiS₂ from the Materials Project", "solid Cu₅Si₂S₇ (structure by analogy)", "solid Cu₃SiTe₄ from Alexandria"]}}, "structure": {"cell": {"a": 8.194, "b": 8.265, "c": 11.006}, "sites": [["Cu", "8b", 0.25, 0.25, 0], ["Cd", "4a", 0, 0, 0.2079], ["Si", "4a", 0, 0, 0.7114], ["Te", "8c", 0, 0.231, 0.859], ["S", "8d", 0.2143, 0, 0.5947]], "relaxed_in": "r²SCAN", "starting_structure": "a calculated one from the Open Quantum Materials Database"}, "ground_state": {"method": "r²SCAN", "program": "our DFT code", "energy_above_hull_meV_per_atom": 77, "magnetic_order": "none"}, "notes_on_the_results": {"notes": ["Aligned by the mean electrostatic potential, HSE06's valence-band top lies 0.47 eV below r²SCAN's, and its conduction-band bottom 0.06 eV above r²SCAN's, whose gap is 0.64 eV with the supercell's settings. These values leave out spin–orbit coupling, which narrows the ground state's gap by 0.02 eV. Unless it is said below, a deep level stays put while those edges move, so its depth changes by that edge's shift.", "The defect is neutral at every Fermi level, with no level in the gap.", "At a charge of 0, one Cd atom nearby moves 1.0 Å towards the site, and then has 1 Si at 2.73 Å, 2 S at 2.82 to 2.88 Å, 1 Te at 3.13 Å and 2 Cu at 3.45 Å.", "These energies put the crystal 77 meV per atom above its competing phases of other formulas, so it is taken as level with them, which narrows the chemical potentials' range or fixes them.", "No run was made at a negative charge, since the search stops where PBEsol shows no level of the defect's own for more electrons, so such a state isn't ruled out.", "No growth is in equilibrium with so unstable a crystal. Its own atoms' chemical potentials are on average 0.08 eV higher than those that are used, and one element's may be many times that, which would shift the formation energies, but not the levels."]}, "run_times": {"this_property": ["Our DFT code, r²SCAN single point (8 atoms, 4×4×4 k-mesh): 12 s on 4 vCPUs (AMD EPYC).", "Our DFT code, HSE06 single point with band energies (8 atoms, 75 k-points, bands at 1 k-point): 56 s on 16 vCPUs (AMD EPYC).", "Our DFT code, r²SCAN single point with band energies (8 atoms, 5×5×5 k-mesh, bands at 4 k-points): 17 s on 4 vCPUs (AMD EPYC).", "Our DFT code, r²SCAN DFPT Γ-point phonons, permittivity and Born charges with their ground state (8 atoms, 200 k-points, further k-points of its own for the field's response): 84 s on 16 vCPUs (AMD EPYC).", "pydefect, finite-size charge corrections, 3 runs: 2 to 3 s each on 4 vCPUs, summing to 7 s.", "Its runs, timed or not, include those on the perfect crystal, and any on an element, but not those behind its hull of competing phases."]}}